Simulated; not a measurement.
{"formula": "Li2Cu2NpTe4", "space_group": "C2/m", "property": "orbital make-up of the electronic states", "method": {"name": "r²SCAN+rVV10, with Löwdin's projections of the states", "program": "our DFT code", "known_error": "In our tests on 61 crystals, our DFT code and VASP agreed within 0.05 eV on a centre and 1 point on a share nine times in ten, but another choice of orbitals often changes a share by 10 to 60% of itself, and typically moves a centre by 0.1 eV, or by 0.3 for an early metal's d and 0.7 for a metal's p."}, "notes": ["Our DFT code projects the states on free atoms' orbitals, made orthogonal by Löwdin's method, and our own script averages over energy, so counts and shares are approximate.", "A shell's centre is the mean energy of the middle 80% of its filled states, over all its element's atoms, and its marks are the means around their 10% and 90% points. Its count includes its share of the bonds, so a formally empty shell has one too.", "Energies are from the Fermi level, and states are counted down to −12 eV, or −17 for Np 6d, Te 5s and Te 5p. A shell may have gaps between its marks, so its centre is a mean and needn't be a level. Weight in a distant band can pull a mark far out, and the centre too.", "In reality the 5f states of Np are much changed by spin–orbit coupling and by correlation, which are left out, so their figures are only a rough guide.", "Densities of states are of both spins, and are converged to about 5%, except beside narrow peaks and in dips. Those at the Fermi level are averaged over about 0.1 eV, so beside a steep edge they take in its tail.", "The rest of the states lies in shells that aren't named, such as most elements' outer s, or in no orbital, as between the atoms. Most metals' empty p shells aren't projected on, so their neighbours' counts and shares take in part of that weight.", "The d shell of Np is wide enough to take in part of the neighbours' states, so its weight in the filled states and at the Fermi level can be too high.", "These states are calculated without spin–orbit coupling, which would split Te 5p.", "The remaining notes are on the crystal's structure and ground state.", "A partly filled 5f shell has several states in r²SCAN, and a calculation can end in one that is up to 0.1 eV per atom above the lowest, with another gap and another ranking of the magnetic orders. In our tests, r²SCAN's volumes for metals with moments on uranium, plutonium or americium ran from 6% too small to 15% too large.", "The ground state's moments on neptunium are the spins alone, without the orbital moments that spin–orbit coupling brings. The real moments on neptunium, and their order, may be quite different, and in many such metals they vanish.", "DFT can miss strong correlation in the 5f bands of neptunium, so the real states at the Fermi level may be quite different.", "r²SCAN+rVV10 can give a metal moments that are too large, or that the real one lacks, and can choose the wrong order."], "values": {"filled_shells": {"Cu 3d": {"electrons_per_atom": 9.8, "centre_eV": -2.6, "lower_mark_eV": -3.6, "upper_mark_eV": -1.3}, "Np 6d": {"electrons_per_atom": 2.4, "centre_eV": null, "lower_mark_eV": null, "upper_mark_eV": -1.0}, "Np 5f": {"electrons_per_atom": 4.1, "centre_eV": -0.88, "lower_mark_eV": -1.8, "upper_mark_eV": -0.4}, "Te 5s": {"electrons_per_atom": 1.7, "centre_eV": -11.06, "lower_mark_eV": -11.7, "upper_mark_eV": -8.1}, "Te 5p": {"electrons_per_atom": 4.6, "centre_eV": -2.61, "lower_mark_eV": -4.5, "upper_mark_eV": -0.7}}, "states_at_the_fermi_level_per_eV_per_atom": 0.3, "mean_states_per_eV_per_atom_in_ranges_from_the_fermi_level": {"−1.5 to 0 eV": 0.89, "−0.3 to 0 eV": 0.38, "0 to 0.3 eV": 0.27, "0 to 1.5 eV": 0.3}, "shares_at_the_fermi_level_percent": {"Te 5p": 49, "Np 5f": 29, "Cu 3d": 14, "Np 6d": 4, "Te 5s": 1, "the rest": 3}, "states_at_the_fermi_level_per_eV_per_atom_of_its_element": {"Cu 3d": 0.18, "Np 6d": 0.12, "Np 5f": 0.78, "Te 5s": 0.005, "Te 5p": 0.32}}, "structure": {"cell": {"a": 15.653, "b": 4.086, "c": 8.331, "beta": 121.06}, "sites": [["Li", "4i", 0.1177, 0, 0.68], ["Cu", "4i", 0.313, 0, 0.0115], ["Np", "2a", 0, 0, 0], ["Te", "4i", 0.2301, 0, 0.2203], ["Te", "4i", 0.4948, 0, 0.7231]], "relaxed_in": "r²SCAN+rVV10", "starting_structure": "a calculated one from the Alexandria database"}, "ground_state": {"method": "r²SCAN+rVV10", "program": "our DFT code", "energy_above_hull_meV_per_atom": 67, "magnetic_order": "ferromagnetic"}, "notes_on_the_results": {"notes": ["Part of Np 6d lies far down, among the s bands, which pull its lower mark down to −10.7 eV, and can pull its centre too, which comes out at −3.47 eV, so neither is given as a value.", "Within 1.5 eV of the Fermi level the density of states, per eV and atom and averaged over about 0.1 eV, is highest (1.27) at +1.30 eV. It stays above half of that from +1.18 to +1.43 eV. Within 1.5 eV of the Fermi level it is lowest (0.012) at +0.80 eV."]}, "run_times": {"this_property": ["Our DFT code, r²SCAN+rVV10 single point with density of states, 2 runs (9 atoms, 18×18×18 k-mesh for the density of states, spin-polarised): 8.1 min (10×10×10 k-mesh) and 22 min (15×15×15 k-mesh) on 16 vCPUs (Intel Xeon)."]}}